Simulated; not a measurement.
{"formula": "LaCdB5O10", "space_group": "P2_1/c", "property": "relaxed structure and formation energy", "method": {"name": "r²SCAN", "program": "dft", "known_error": "On oxides and halides in our tests, it missed measured formation enthalpies by 0.07 eV per atom and volumes by 1% on average. Its competing phases and elements may have used any of our builds. Put on one zero, their energies agreed within 0.13 meV per atom in nine of ten, but about one magnetic run in fifty ended in another state."}, "notes": ["A learned potential took the relaxation's first steps, and DFT finished it. No distortion of lower symmetry was looked for, except any that an order of spins or orbitals brings, so the crystal may be unstable against one.", "The hull is built from a list of measured and predicted phases of these elements, in the same method. Most of those were relaxed by a learned potential and then loosely by DFT, which in a few left the potential's cell as it was.", "A label such as B1 counts that element's sites, in the structure's order.", "Our list of phases has no other structure of this formula, so none was compared.", "The gap in r²SCAN is typically 20 to 30% too narrow, by our tests."], "structure": {"cell": {"a": 8.786, "b": 7.904, "c": 12.904, "beta": 131.67}, "sites": [["La", "4e", 0.0435, 0.1772, 0.234], ["Cd", "4e", 0.485, 0.5903, 0.876], ["B", "4e", 0.0847, 0.6729, 0.6012], ["B", "4e", 0.1478, 0.6032, 0.9996], ["B", "4e", 0.2745, 0.0304, 0.0567], ["B", "4e", 0.3405, 0.5795, 0.257], ["B", "4e", 0.4755, 0.1747, 0.908], ["O", "4e", 0.0242, 0.7301, 0.9823], ["O", "4e", 0.0949, 0.1098, 0.9228], ["O", "4e", 0.1259, 0.5533, 0.8902], ["O", "4e", 0.1989, 0.7149, 0.2272], ["O", "4e", 0.2213, 0.5297, 0.6383], ["O", "4e", 0.2954, 0.535, 0.1282], ["O", "4e", 0.313, 0.0744, 0.8067], ["O", "4e", 0.3279, 0.6205, 0.5148], ["O", "4e", 0.4233, 0.1693, 0.4226], ["O", "4e", 0.4501, 0.1416, 0.1408]], "relaxed_in": "r²SCAN", "before_relaxation": {"source": "a measured one from the Crystallography Open Database", "space_group": "P2_1/c", "cell": {"a": 8.765, "b": 7.884, "c": 12.862, "beta": 131.47}, "sites": [["La", "4e", 0.0442, 0.1773, 0.2336], ["Cd", "4e", 0.4857, 0.5905, 0.8762], ["B", "4e", 0.0851, 0.6732, 0.6018], ["B", "4e", 0.1486, 0.603, 0.9998], ["B", "4e", 0.2747, 0.0309, 0.0571], ["B", "4e", 0.3403, 0.5795, 0.2575], ["B", "4e", 0.4757, 0.1756, 0.9085], ["O", "4e", 0.0239, 0.7298, 0.9823], ["O", "4e", 0.0947, 0.11, 0.9216], ["O", "4e", 0.1263, 0.5521, 0.8902], ["O", "4e", 0.199, 0.7146, 0.2281], ["O", "4e", 0.22, 0.5284, 0.6385], ["O", "4e", 0.2965, 0.5342, 0.1291], ["O", "4e", 0.313, 0.0754, 0.8073], ["O", "4e", 0.3274, 0.6221, 0.5147], ["O", "4e", 0.4228, 0.1677, 0.422], ["O", "4e", 0.4496, 0.1426, 0.14]]}}, "values": {"formation_energy_eV_per_atom": -2.708, "energy_above_hull_meV_per_atom": 0, "cohesive_energy_eV_per_atom": 6.49, "band_gap_eV": 5.24, "gap_is_direct": false, "least_direct_gap_eV": 5.29, "density_g_per_cm3": 4.62, "volume_Å3_per_atom": 9.84, "magnetic_order": "none", "dimensions_of_bonding": 3, "is_polar": false, "nearest_neighbours_Å": {"B–O": 1.35, "Cd–O": 2.2, "La–O": 2.44}, "neighbours": {"La": "10 O at 2.44 to 3.03 Å [1 more O at 3.44 Å]", "Cd": "7 O (6 at 2.20 to 2.44 and 1 at 2.89 Å) [2 more O at 3.29 to 3.38 Å]", "B1, B3 and B4": "4 O at 1.45 to 1.51 Å", "B2 and B5": "3 O at 1.35 to 1.38 Å", "O1, O7 and O8": "2 B at 1.37 to 1.51 Å (121 to 122° apart) and 1 La at 2.54 to 2.72 Å", "O2": "2 B at 1.48 and 1.50 Å (123° apart) and 2 La at 2.73 and 2.74 Å", "O3": "1 B at 1.35 Å, 2 La at 2.44 and 2.48 Å and 1 Cd at 2.89 Å", "O4": "2 B at 1.49 and 1.51 Å (123° apart), 1 Cd at 2.44 Å and 1 La at 2.51 Å", "O5": "2 B at 1.48 and 1.49 Å (126° apart), 1 Cd at 2.36 Å and 1 La at 3.03 Å", "O6 and O10": "2 B at 1.36 to 1.47 Å (123 to 127° apart) and 1 Cd at 2.20 to 2.24 Å", "O9": "1 B at 1.37 Å, 2 Cd at 2.24 and 2.30 Å and 1 La at 2.50 Å"}, "shortest_distances_of_other_pairs_Å": {"Cd–B": 2.86, "La–B": 2.86, "Cd–Cd": 3.35, "La–Cd": 3.66}, "lowest_mixture_of_other_formulas": [{"formula": "La2CdB10O19", "space_group": "C2", "share_of_atoms": 0.807, "formation_energy_eV_per_atom": -2.779, "structure_is_by_analogy": true}, {"formula": "Cd2B2O5", "space_group": "P-1", "share_of_atoms": 0.151, "formation_energy_eV_per_atom": -2.055, "structure_is_from": "the Materials Project"}, {"formula": "LaBO3", "space_group": "Pnma", "share_of_atoms": 0.042, "formation_energy_eV_per_atom": -3.343, "structure_is_from": "the Materials Project"}], "energy_above_that_mixture_meV_per_atom": -15}, "measured": ["Measured at an unlisted temperature: a = 8.765 Å, b = 7.884 Å, c = 12.862 Å and β = 131.47° (Wiesch and Bluhm, Acta Crystallographica C, 1997; COD 2006828). The relaxed volume is 0.5% larger. In the measured cell, the relaxed fractional coordinates put every atom within 0.02 Å of its measured place."], "notes_on_the_results": {"notes": ["Through its 10 O, La shares edges with 2 La, 2 Cd and 5 B, and corners with 2 Cd and 7 B. Through its 7 O, Cd shares edges with 2 La, 1 Cd and 3 B, and corners with 2 La and 5 B. Through its 3 to 4 O, each B shares edges with 0 to 2 La and 0 to 1 Cd, and corners with 1 to 2 La, 0 to 2 Cd and 2 to 4 B (B–O–B 121 to 127°).", "The formation energy is relative to double hcp La, hcp Cd, α-rhombohedral B and O₂ molecules.", "The relaxed crystal is itself among the listed phases, one from the Materials Project, and the Materials Project or the COD lists a sample in its space group.", "No moments survive from a start with parallel spins.", "The band gap is indirect, from the zone-boundary point k = (0.5, 0.5, 0) to Γ. The least direct gap lies at Γ. Here k is in the reciprocal axes of the conventional cell."]}, "run_times": {"relaxation_and_ground_state": ["The learned potential PET-MAD, first guess at the structure, which DFT may not use (68 atoms): 28 s on 4 vCPUs (AMD EPYC).", "r²SCAN single point, 2 runs (68 atoms): 23 s (3×3×3 k-mesh, spin-polarised) and 23 s (75 k-points) on 16 vCPUs (AMD EPYC).", "r²SCAN relaxation (68 atoms, 3×3×3 k-mesh, 5 steps): 28 s on 16 vCPUs (AMD EPYC).", "r²SCAN single point with band energies, 2 runs (68 atoms, 3×3×3 k-mesh): 22 s (bands at 21 k-points) and 23 s (bands at 69 k-points) on 16 vCPUs (AMD EPYC).", "Together these used 34 vCPU-minutes."]}}